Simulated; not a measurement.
{"formula": "Sc5Mg2Cu2In", "space_group": "P4/mbm", "property": "optical response and colour of a metal", "method": {"name": "r²SCAN", "program": "dft", "known_error": "In our tests on 21 metals, its reflectance near 633 nm missed the measured one by 4 percentage points in the median, but by 19 to 28 in copper, TiN and AuAl₂, and in an earlier test by 38 in VN."}, "notes": ["The spectrum is that of independent particles, without local fields or spin–orbit coupling. The free electrons' damping isn't calculated, but taken as 0.1 eV. The transitions between bands are smeared by 0.1 eV, and their lifetimes, which would smooth peaks and dips, are left out.", "A reflectance is a flat surface's at normal incidence, and the colour is that of its mirror reflection in daylight. They and ε are means over polarisations. The film is free-standing and has that mean ε, and the sunlight is AM1.5G. The sphere is far smaller than the wavelength, and a value for a range is a mean over photon energy.", "r²SCAN puts the filled d bands of Cu too high, so any transitions from them begin too low, in a true metal by some tenths of an eV.", "The lowest plasmon is taken as the first energy at which ε₁ rises through zero with an ε₂ under 2, or under 5 if that zero is sharp. The strongest peak of energy loss can lie far higher. Over 8 eV ε₁ often grazes zero, so the plasmon can be many eV wide, and another zero could have counted. Its energy hasn't been tested against measurement."], "values": {"unscreened_plasma_energy_of_free_electrons_eV": 3.06, "least_unscreened_plasma_energy_over_polarisations_eV": 2.01, "polarisation_of_plasmon_and_onset": "along c", "lowest_plasmon_eV": 12.34, "interband_onset_eV": null, "reflectance_percent": {"450 nm": 51, "550 nm": 53, "633 nm": 51, "650 nm": 51}, "permittivity_at_633_nm": {"ε1": -1.2, "ε2": 16}, "interband_ε2": {"0.5 eV": 58, "0.75 eV": 32, "1 eV": 28, "1.25 eV": 22, "1.5 eV": 19, "2 eV": 16, "3 eV": 8.6, "5 eV": 9.3}, "plasmonic_quality_−ε1/ε2_at_633_nm": 0.07, "colour_CIELAB": {"L*": 78, "a*": -2, "b*": 1, "C*": 3}, "sunlight_absorbed_by_an_opaque_piece_percent": 43, "daylight_through_a_10_nm_film_percent": 29, "width_of_hyperbolic_range_eV": 0.0, "absorption_of_a_small_sphere_in_water_um2_per_um3": {"400 to 700 nm": 22, "700 to 1350 nm": 7.0}, "mean_interband_ε2_from_800_to_2500_nm": 29}, "structure": {"cell": {"a": 11.259, "c": 3.433}, "sites": [["Sc", "2c", 0, 0.5, 0.5], ["Sc", "8j", 0.0706, 0.2089, 0.5], ["Mg", "4g", 0.1739, 0.6739, 0], ["Cu", "4g", 0.3739, 0.8739, 0], ["In", "2a", 0, 0, 0]], "relaxed_in": "r²SCAN", "starting_structure": "a calculated one from the Alexandria database"}, "ground_state": {"method": "r²SCAN", "program": "dft", "energy_above_hull_meV_per_atom": 75, "magnetic_order": "none"}, "notes_on_the_results": {"notes": ["The free electrons' plasma energy is 3.06 eV (2.0 across c and 4.5 along c). The plasmon is given for light polarised along c, where the crystal conducts best. That polarisation's ε₁ first rises through zero at 1.88 eV, but with an ε₂ of 13 that is too damped to count as a plasmon. The lowest zero that is sharp, or has little loss, is the plasmon at 12.34 eV.", "Up to 8 eV, the mean ε₂ of the transitions between bands has a local peak of 9.7 at 5.3 eV. For light polarised along c, the ε₂ of the transitions between bands is already over 1 at 0.3 eV, the lowest energy that is looked at, so no onset is given. A clear window, in which it stays under 1 just above the plasmon, is looked for only where the plasmon lies under 5 eV.", "At 633 nm, by axis, ε is −2.1 + 17i across c and 0.63 + 13i along c. Depending on the polarisation, it reflects 54% across c and 46% along c, a contrast of 7 points by the unrounded values.", "Between 0.5 and 5 eV, a small sphere of it in water absorbs with its most prominent peak at 3.38 eV, where its cross-section for each volume is 51 μm² per μm³ and ε is −1.1 + 5.4i for the polarisation that absorbs most. The sphere's plasmon needs ε₁ near −3.5 and a small ε₂.", "From 3.51 eV to 3.96 eV, ε₁ is negative for one polarisation and positive for another, and that is the widest of several such stretches. But to count as hyperbolic it has to be larger in size than ε₂ in both, and no such range is 0.05 eV wide. Within that stretch it comes nearest at 3.68 eV, where ε is 1.3 + 5.2i across c and −1.7 + 6.9i along c."]}, "run_times": {"this_property": ["r²SCAN single point with independent-particle optics (20 atoms, 144 k-points, 72-point k-mesh for the optics, 303 bands, k·p interpolation between the k-points): 4.2 min on 4 vCPUs (Intel Xeon)."]}}